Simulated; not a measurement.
{"step": "O2* → 2 O*", "covered_by": "dmbd*, 2 in the cell, or 1.2 a nm²", "abbreviations": {"dmbd": "2,3-dimethylbutadiene, C6H10"}, "face": "Ru(10-15)", "about": "Part of a network of reactions for the thermal atomic layer deposition of Ru on itself. The slab was cut from the crystal at rev-vdW-DF2's lattice (a = 2.711, c = 4.276 Å), and is 7.2 Å thick, with its lowest 50% of atoms held. It has narrow (0001) terraces, between steps of both close-packed sorts. In rev-vdW-DF2's tests of this slab with Cl, CO and an adatom, a finer k-mesh than the energies' moved an energy of adsorption by up to 0.01 eV (0.6%), a wider cell (where the site was the same) by 0.01 eV (0.6%), and more held layers by 0.13 eV (7.0%), where the percentages are of those energies' mean size.", "method": "Plane-wave PAW DFT in our DFT code. rev-vdW-DF2 made the structures and vibrations, from starts that learned potentials proposed, and r²SCAN+rVV10, optB88-vdW and RPBE are single points on those structures. optB88-vdW is close kin to rev-vdW-DF2, so their agreement shows little. RPBE has no dispersion, so it binds large fragments too weakly, to the slab and to each other. A star marks what is adsorbed. Energies are electronic, with no zero-point energy unless they say so. PET-MAD ran with D3 dispersion. The slab is Ru100, with its lowest 50 atoms held, in a cell of 1.69 nm² by 25 Å, with a dipole correction. Its k-mesh is 2×2 shifted for structures and 2×2 shifted for energies, which are extrapolated from a Gaussian smearing of 0.2 eV. Each energy had a search for lower electronic states. rev-vdW-DF2's also tested for a magnet, and the other methods have spin only where it found one. In a bond or a structure the slab's atoms are marked (s) and the layer's (l), and z is from the slab's highest atom under the layer alone. Atoms count as bonded within 1.22 times the sum of their covalent radii plus 0.1 Å, and hollows of different stacking aren't told apart. Wavenumbers are with the slab held still, so by the reduced mass the stretch of a bond to one of its atoms is too low, by up to about half where that atom is much the lighter. The layer is held still too, so the stretch of a heavy atom's bond to one of its light atoms can be several times too low. The layer's copies are spectators, and whatever the equation names is added to them. Every structure has that same count, which stay whole on the slab but are arranged anew, and its energy is taken against the layer alone, as its own search arranged it, which needn't be the lowest way. What is added can squeeze the spectators into the rest of a small cell, which can cost more than on a wide face at this coverage. Only a metal atom that is added, bare or in a complex, may bond to spectators, and not if one of its ligands is their like. Any other bond to one counts as another species, and so as another step. Whether such a layer would form, or last at a process's temperature, isn't tested here. Each reactant and product is at its lowest found, in a cell of its own with the whole layer. But O2* was sought by landing the free molecule, so a lower form may lie behind a barrier. A path may pass through such a form, and the values still count from the given one.", "the_layer_alone_in_rev-vdW-DF2": {"copies_by_their_bonds": {"C to 1 Ru (×3); C to 2 Ru": 1, "C to 1 Ru (×2); C to 2 Ru (×2)": 1}}, "search": "The learned potential PET-MAD began 18 scans and 40 guesses with the bonds half made, tried tops in 64 further arrangements of the spectators, and refined the lowest. DFT tried 3 of its lowest paths, and a lower one may exist. Moves between sites, of the spectators too, are taken to be faster than the step.", "known_errors": ["Against 15 barriers of small molecules on Ru, Rh, Ir and NiAl, derived from measurements (three are those of functionals that match molecular beams, one of them RPBE), the mean absolute error was 0.41 eV (46% of the mean size) in rev-vdW-DF2, 0.50 (55%) in r²SCAN+rVV10, 0.35 (39%) in optB88-vdW and 0.16 (18%) in RPBE. On average rev-vdW-DF2 put the 7 from the gas 0.56 eV (77%) too low, the 5 splittings on the surface 0.29 eV (31%) too low and the 3 recombinations 0.28 eV (22%) too high. In rev-vdW-DF2, 29 differences between them of over 0.2 eV (0.87 on average) were 58% off, and 86% had the right sign. So rev-vdW-DF2 missed our pass mark (0.2 eV and 25%, with differences under 50% off and 85% right in sign). RPBE met it. Trends between faces are barely tested. No measured case had a halogen, a precursor or a large ligand, or was on Mo or a silicide.", "That check is of clean faces. Among spectators only two values were checked, water's binding among O on Ru and CO's barrier to burning among O on Rh (with 0.44 of a layer, against the measured 0.5), and the mean absolute error was 0.18 eV (20% of the mean size) in rev-vdW-DF2, 0.33 (37%) in r²SCAN+rVV10, 0.18 (21%) in optB88-vdW and 0.27 (30%) in RPBE. These are too few for a pass.", "A lower arrangement may exist. A fragment that is no step's reactant has seldom had such a start.", "Of 161 random states and tops on covered faces, a search twice as long from another seed found one lower by over 0.1 eV for 29 (18%), by 1.12 eV at most, and only a higher one for 25. It found one for 1 of the 2 that had none.", "In 14 random cases with no spin in the narrower cells, VASP's r²SCAN+rVV10 gave the saddles' heights over their two ends within 0.008 eV of this program's on average (1.0% of their mean size), and 0.04 eV at worst."], "outcome": "The top is a saddle that was converged on DFT's forces, with a negative curvature along its mode. DFT relaxations from its two sides gave the structures before and after it. Those could stop at 0.05 eV/Å, so either may be a shelf and no true minimum.", "top_above_the_reactants_eV": {"covered": {"rev-vdW-DF2": 0.01, "r²SCAN+rVV10": 0.04, "optB88-vdW": 0.0, "RPBE": 0.01, "range": "0.04 eV, of values near zero (0.04 eV without RPBE)"}}, "top_above_the_free_molecule_eV": {"covered": {"rev-vdW-DF2": -2.89, "r²SCAN+rVV10": -2.82, "optB88-vdW": -2.95, "RPBE": -2.25, "range": "0.70 eV, 26% of their mean size (0.13 eV without RPBE)", "signs": "agree"}, "clean": {"rev-vdW-DF2": -2.82, "r²SCAN+rVV10": -2.77, "optB88-vdW": -2.86, "RPBE": -2.23}}, "top_above_the_products_eV": {"covered": {"rev-vdW-DF2": 3.69, "r²SCAN+rVV10": 3.99, "optB88-vdW": 3.66, "RPBE": 3.55, "range": "0.44 eV, 12% of their mean size (0.33 eV without RPBE)"}, "clean": {"rev-vdW-DF2": 3.58, "r²SCAN+rVV10": 3.85, "optB88-vdW": 3.56, "RPBE": 3.42}}, "reaction_energy_eV": {"covered": {"rev-vdW-DF2": -3.68, "r²SCAN+rVV10": -3.95, "optB88-vdW": -3.66, "RPBE": -3.54, "range": "0.41 eV, 11% of their mean size (0.29 eV without RPBE)", "signs": "agree"}}, "rise_of_the_top_from_the_clean_face_eV": {"rev-vdW-DF2": -0.07, "r²SCAN+rVV10": -0.05, "optB88-vdW": -0.09, "RPBE": -0.02, "range": "0.07 eV, of values near zero (0.04 eV without RPBE)", "signs": "too near zero to tell"}, "rates": {"about": "By transition-state theory, at kT/h over the highest in free energy of the top and the two sides, with no tunnelling, diffusion or count of equivalent paths. Where two fragments meet, a constant is per site, and is to be multiplied by both coverages. The adsorbate's atoms vibrate harmonically on a rigid slab, with imaginary modes and those under 50 cm⁻¹ raised to that, which understates the entropy of what is loosely bound. They leave out the layer's own vibrations and the entropy of its arrangements.", "°C": [200, 300, 400], "forward": {"rev-vdW-DF2_zero_point_change_to_the_top_eV": -0.03, "rev-vdW-DF2_prefactor_over_the_top_at_300_°C_per_s": "7.9e+12", "log10_rate_constant_per_s": {"rev-vdW-DF2": [13.0, 13.0, 13.0], "r²SCAN+rVV10": [12.7, 12.8, 12.8], "optB88-vdW": [13.0, 13.1, 13.1], "RPBE": [13.0, 13.0, 13.0], "range": [0.3, 0.3, 0.3], "range_without_RPBE": [0.3, 0.3, 0.3]}}, "backward": {"rev-vdW-DF2_zero_point_change_to_the_top_eV": -0.04, "rev-vdW-DF2_prefactor_over_the_top_at_300_°C_per_s": "2.0e+13", "log10_rate_constant_per_s": {"rev-vdW-DF2": [-25.6, -18.8, -13.9], "r²SCAN+rVV10": [-28.8, -21.4, -16.2], "optB88-vdW": [-25.4, -18.5, -13.7], "RPBE": [-24.1, -17.5, -12.9], "range": [4.7, 3.9, 3.3], "range_without_RPBE": [3.4, 2.9, 2.5]}}, "from_the_gas": {"about": "Of an ideal gas that is trapped at every collision, and then either leaves or takes this step, on 15 sites a nm². It assumes a free way to where the path begins, which may be a ready hole in the layer, so the real chance may be orders of magnitude lower.", "collisions_per_site_and_s_at_10_Pa": [14000.0, 13000.0, 12000.0], "log10_chance_per_collision_if_the_way_in_is_free": {"rev-vdW-DF2": [0.0, 0.0, 0.0], "r²SCAN+rVV10": [0.0, 0.0, 0.0], "optB88-vdW": [0.0, 0.0, 0.0], "RPBE": [0.0, 0.0, 0.0], "range": [0.0, 0.0, 0.0], "range_without_RPBE": [0.0, 0.0, 0.0]}}}, "in_rev-vdW-DF2": {"apart": {"O2*": "O to 1 Ru (×2)", "O*": "O to 2 Ru"}, "along_the_path": {"before": {"eV_against_the_top_on_the_structures_mesh": -0.01, "parting_O1–O2_Å": 1.45, "bonded": "O to 1 Ru (×2)"}, "top": {"eV_against_the_top_on_the_structures_mesh": 0.0, "parting_O1–O2_Å": 1.54, "bonded": "O to 1 Ru (×2)"}, "after": {"eV_against_the_top_on_the_structures_mesh": -2.65, "parting_O1–O2_Å": 2.96, "bonded": "O to 2 Ru (×2)"}}, "at_the_top": {"bonds_to_the_slab_Å": {"O1–Ru(s)": [1.89], "O2–Ru(s)": [1.89]}, "own_bonds_Å": {"O1–O2": 1.54}, "bader_charge_e": -0.91, "bader_charges_e": {"O1": -0.46, "O2": -0.45}, "work_function_eV": {"the_layer_alone": 4.11, "with_it": 4.34}, "wavenumbers_cm-1": "408i 88 194 210 529 551", "to_the_nearest_spectators_Å": ["O1–H(l) 2.71", "O1–H(l) 3.62"], "structure_Å": "O1 0.00 0.00 1.61; O2 -0.74 1.35 1.61; Ru(s) 0.71 -0.21 -0.13; Ru(s) -0.52 2.09 -0.11; H(l) 1.47 -2.12 2.42; H(l) -3.26 -1.49 2.08"}}, "notes": ["Some of the clean face's values are from a cell of another width."], "doubts": ["The barrier to getting through the layer from the gas has no estimate here, and may be what limits this step.", "Some of these results are doubtful; see the notes after them."], "notes_on_the_results": {"doubts": ["In rev-vdW-DF2 1 of 4 starts of O2* didn't stay as they were. The lowest of those became 2 O*, 1.69 eV below the given state, which may be short-lived.", "On PET-MAD 8 of 56 starts of O2* broke up, so it may split where it reaches the slab, as most of those starts put it in a ready hole in the layer. Its state is only the lowest that stayed whole."]}, "run_times": ["a search for a fragment's layers with the learned potential PET-MAD (180 atoms): 2,942 s on 16 vCPUs (AMD EPYC).", "anneals by molecular dynamics, and relaxations with a learned potential, and not DFT (132 atoms): 115 s on one shared H100.", "relaxations with a learned potential, and not DFT (132 atoms): 2 s on one shared H100.", "rev-vdW-DF2 relaxation of a slab in our DFT code, 4 runs (132 atoms): 190 to 670 s each on 16 vCPUs (AMD EPYC, Intel Xeon).", "rev-vdW-DF2 single point on a slab in our DFT code, with a search for lower electronic states, 3 runs (132 to 134 atoms): 56 to 1,259 s each on 16 vCPUs (AMD EPYC, Intel Xeon).", "a search for a fragment's poses with the learned potential PET-MAD (102 atoms): 340 s on 16 vCPUs (AMD EPYC).", "a search for a step's saddles with the learned potential PET-MAD, 2 runs (102 to 134 atoms): 1,234 to 2,349 s each on 16 vCPUs (Intel Xeon).", "a search for a fragment's poses among spectators with the learned potential PET-MAD (134 atoms): 443 s on 16 vCPUs (Intel Xeon).", "rev-vdW-DF2 search for a saddle and its ends in our DFT code, with the learned potential PET-MAD choosing the steps (134 atoms): 3,648 s on 16 vCPUs (Intel Xeon).", "r²SCAN+rVV10 single point on a slab in our DFT code, with a search for lower electronic states, 2 runs (132 to 134 atoms): 345 to 983 s each on 16 vCPUs (AMD EPYC, Intel Xeon).", "optB88-vdW single point on a slab in our DFT code, with a search for lower electronic states, 2 runs (132 to 134 atoms): 97 to 141 s each on 16 vCPUs (AMD EPYC, Intel Xeon).", "RPBE single point on a slab in our DFT code, with a search for lower electronic states, 2 runs (132 to 134 atoms): 42 to 114 s each on 16 vCPUs (AMD EPYC, Intel Xeon).", "rev-vdW-DF2 force constants of an adsorbate by finite differences in our DFT code (134 atoms): 876 s on 16 vCPUs (Intel Xeon)."]}